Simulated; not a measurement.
{"formula": "YCo3Si2", "space_group": "Imma", "property": "Bader charges", "method": {"name": "r²SCAN, with Bader's analysis of the density", "program": "our DFT code", "known_error": "In our tests on over 100 crystals, our DFT code's and VASP's mean charges of an element differed by 0.01 e in the median, and by about 0.3 e at most, in perchlorates, where our DFT code's match a calculation with all the electrons."}, "notes": ["Sites are numbered by element in the order of the structure's list, and are given only where an element's atoms differ by 0.05 e or more.", "A Bader charge is not an oxidation state: in a salt it's usually smaller, and in an alloy it also counts how the atoms share the space.", "Our own script averages the atoms' charges, and gives any maximum of the density on a bond between two like atoms of a non-metal or metalloid to those atoms.", "Electrons between the atoms, as in an electride, count as an atom's unless the density has a maximum there.", "The remaining notes are on the crystal's structure and ground state.", "r²SCAN puts the magnetic metals Cr, Fe and Co too low in energy beside many of their compounds, so one that has been made can seem unstable, most of all where that element is among its competing phases."], "values": {"mean_charges_e": {"Y": 1.71, "Co": -0.66, "Si": 0.13}, "charges_of_unlike_sites_e": {"Co1": -0.62, "Co2": -0.67}, "mean_basin_volumes_Å3": {"Y": 14.1, "Co": 13.7, "Si": 12.2}}, "structure": {"cell": {"a": 6.79, "b": 9.01, "c": 5.214}, "sites": [["Y", "4e", 0, 0.25, 0.7174], ["Co", "4c", 0.25, 0.25, 0.25], ["Co", "8f", 0.2778, 0, 0], ["Si", "8h", 0, 0.0798, 0.2041]], "relaxed_in": "r²SCAN", "starting_structure": "a guess, made by putting other elements into another crystal's structure, and relaxing or resizing it with learned potentials"}, "ground_state": {"method": "r²SCAN", "program": "our DFT code", "energy_above_hull_meV_per_atom": 26, "magnetic_order": "none"}, "run_times": {"this_property": ["Our DFT code, r²SCAN single point with Bader charges (12 atoms, 600 k-points): 19 s on 16 vCPUs (AMD EPYC)."]}}